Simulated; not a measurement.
{"formula": "Ni3RhTe8", "space_group": "C2/m", "property": "Bader charges", "method": {"name": "r²SCAN+rVV10, with Bader's analysis of the density", "program": "our DFT code", "known_error": "In our tests on over 100 crystals, our DFT code's and VASP's mean charges of an element differed by 0.01 e in the median, and by about 0.3 e at most, in perchlorates, where our DFT code's match a calculation with all the electrons."}, "notes": ["Sites are numbered by element in the order of the structure's list, and are given only where an element's atoms differ by 0.05 e or more.", "A Bader charge is not an oxidation state: in a salt it's usually smaller, and in an alloy it also counts how the atoms share the space.", "Our own script averages the atoms' charges, and gives any maximum of the density on a bond between two like atoms of a non-metal or metalloid to those atoms.", "Electrons between the atoms, as in an electride, count as an atom's unless the density has a maximum there.", "The values leave out spin–orbit coupling."], "structure": {"cell": {"a": 10.591, "b": 7.771, "c": 8.545, "beta": 128.03}, "sites": [["Ni", "2a", 0, 0, 0], ["Ni", "4f", 0.25, 0.25, 0.5], ["Rh", "2b", 0, 0.5, 0], ["Te", "4i", 0.0475, 0, 0.334], ["Te", "4i", 0.4517, 0, 0.6599], ["Te", "8j", 0.2088, 0.2462, 0.1672]], "relaxed_in": "r²SCAN+rVV10", "starting_structure": "a calculated one from the Alexandria database"}, "values": {"mean_charges_e": {"Ni": 0.07, "Rh": -0.23, "Te": 0.0}, "charges_of_unlike_sites_e": {"Te1": -0.03, "Te2": 0.02, "Te3": 0.0}, "mean_basin_volumes_Å3": {"Ni": 12.7, "Rh": 17.6, "Te": 27.7}}, "ground_state": {"method": "r²SCAN+rVV10", "program": "our DFT code", "energy_above_hull_meV_per_atom": 2, "magnetic_order": "none"}, "run_times": {"this_property": ["Our DFT code, r²SCAN+rVV10 single point with Bader charges (12 atoms, 336 k-points): 30 s on 16 vCPUs (AMD EPYC)."]}}